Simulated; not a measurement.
{"formula": "C14H18N6", "space_group": "P-1", "property": "band gap", "method": {"name": "HSE06, without phonons or spin–orbit coupling, but for the values that name the coupling", "program": "dft", "known_error": "In our tests on crystals of molecules or rare-gas atoms, HSE06's gap was 2 to 4.6 eV narrower than our G₀W₀'s and 3.8 narrower than one measured band gap, though 0.3 above one edge of absorption."}, "notes": ["Coordinates of k are in the reciprocal axes of the conventional cell."], "structure": {"cell": {"a": 6.557, "b": 6.95, "c": 7.467, "alpha": 77.98, "beta": 67.3, "gamma": 78.71}, "sites": [["C", "2i", 0.0133, 0.2187, 0.1879], ["C", "2i", 0.0879, 0.1615, 0.8432], ["C", "2i", 0.1558, 0.878, 0.0884], ["C", "2i", 0.1633, 0.1019, 0.0214], ["C", "2i", 0.2275, 0.8226, 0.7481], ["C", "2i", 0.2404, 0.0444, 0.6782], ["C", "2i", 0.3056, 0.7604, 0.9224], ["H", "2i", 0.0241, 0.3773, 0.1371], ["H", "2i", 0.0706, 0.1783, 0.3119], ["H", "2i", 0.0962, 0.3207, 0.7924], ["H", "2i", 0.1948, 0.0914, 0.5482], ["H", "2i", 0.3002, 0.601, 0.9749], ["H", "2i", 0.3365, 0.1304, 0.9725], ["H", "2i", 0.3368, 0.738, 0.6305], ["H", "2i", 0.411, 0.0758, 0.637], ["H", "2i", 0.4783, 0.7882, 0.8775], ["N", "2i", 0.2397, 0.8256, 0.2556], ["N", "2i", 0.2509, 0.6513, 0.3284], ["N", "2i", 0.2698, 0.4942, 0.4083]], "relaxed_in": "r²SCAN+rVV10", "starting_structure": "a measured one from the Crystallography Open Database"}, "values": {"band_gap_eV": 5.03, "gap_type": "indirect", "valence_top_at": "zone-boundary point k = (0.5, 0, 0.5)", "conduction_bottom_at": "Γ", "least_direct_gap_eV": 5.22, "least_direct_gap_at": "zone-boundary point k = (0.5, 0.5, 0.5)", "band_gap_with_spin_orbit_eV": 5.03}, "ground_state": {"method": "r²SCAN+rVV10", "program": "dft", "energy_above_hull_meV_per_atom": 236, "band_gap_eV": 3.96, "magnetic_order": "none"}, "notes_on_the_results": {"notes": ["Spin–orbit coupling doesn't change the gap in r²SCAN on this structure, and so is taken not to change HSE06's."]}, "run_times": {"this_property": ["HSE06 single point with band energies (38 atoms, 3×3×3 k-mesh, bands at 8 k-points): 19 s on 16 vCPUs (AMD EPYC).", "r²SCAN single point, 2 runs (38 atoms): 6 s (36 k-points) and 12 s (144 k-points) on 16 vCPUs (AMD EPYC).", "r²SCAN single point with band energies, 2 runs (38 atoms, 36 k-points): 9 s (bands at 139 k-points) and 10 s (bands at 67 k-points) on 16 vCPUs (AMD EPYC).", "r²SCAN+SOC single point with band energies (38 atoms, 36 k-points, with a search for the band edges over many further k-points): 14 s on 16 vCPUs (AMD EPYC).", "Together these used 19 vCPU-minutes.", "Of these, the runs added for a study of the band edges with spin–orbit coupling (methods run: r²SCAN, r²SCAN+SOC) used 14 vCPU-minutes.", "A calculation may also rest on runs that weren't added for it."]}}